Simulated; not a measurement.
{"formula": "AlP", "space_group": "F-43m", "property": "the optical frequencies, with the atoms that move in each", "method": {"name": "lattice dynamics at Γ, starting from the crystal as relaxed in optB86b-vdW", "program": "VASP 6.6.1", "run_in": "optB86b-vdW", "as_run": ["VASP calculated the vibrations at Γ from displacements in optB86b-vdW, for the relaxed crystal."], "in_general": "The harmonic frequencies at the zone centre of the primitive cell are calculated in the ground state's own method and magnetic order, for a metal or an insulator. They leave out the longitudinal shift, anharmonicity and the rest of the zone, so they can't show that a crystal is stable. Against 15 or more crystals' measurements, r²SCAN's and HSE06's highest frequency was typically 2 or 3% off, more if soft. Our DFT code gives the force constants, or VASP the forces on displaced atoms, from which our own scripts take them. The scripts impose the crystal's symmetry and the acoustic sum rule, and find the modes."}, "notes": ["VASP calculated the vibrations at Γ from displacements in optB86b-vdW, for the relaxed crystal."], "structure": {"cell": {"a": 5.49}, "sites": [["Al", "4a", 0, 0, 0], ["P", "4c", 0.25, 0.25, 0.25]], "relaxed_in": "optB86b-vdW", "starting_structure": "a measured one from the Crystallography Open Database"}, "values": {"lowest_optical_vibration_at_Γ_in_cm⁻¹": 432, "highest_vibration_at_Γ_without_the_longitudinal_shift_in_cm⁻¹": 432}, "notes_on_the_results": {"notes": ["Optical vibrations at Γ in cm⁻¹: 432 (×3). Its kinetic energy is 53% Al and 47% P. In a polar crystal these are the transverse frequencies.", "Each element's frequency in cm⁻¹, if one of its atoms moved in every primitive cell, all in step, with the other atoms held, as a root mean square over sites and directions: Al 316 and P 295. That leaves out the forces between an atom and its own copies, the nearest 3.9 Å away, so an atom that moved alone could be far faster. The root mean square of all the frequencies at Γ, with the three acoustic ones as zero, is 306 cm⁻¹."]}, "run_times": {"this_calculation": ["VASP, optB86b-vdW forces in one displaced cell for Γ phonons, 2 runs (2 atoms, 6×6×6 k-mesh): 14 to 16 s each on 16 vCPUs (AMD EPYC)."]}}